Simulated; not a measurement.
{"formula": "Ba2LaMnTe5", "space_group": "Cmc2_1", "property": "magnetic ground state among collinear orders", "method": {"name": "r²SCAN+rVV10", "program": "dft", "known_error": "On insulators without a U in our tests, it told rightly whether a magnet has a net moment or is an antiferromagnet in 124 of 135, missed measured ordered moments by 0.4 μB on average, and gave an order to 9 of 22 that really have none. Its competing phases and elements may have used any of our builds. Put on one zero, their energies agreed within 0.13 meV per atom in nine of ten, but about one magnetic run in fifty ended in another state."}, "notes": ["The moments are spins alone, and a site's is that within a sphere whose radius is about 0.4 of its atom's shortest bond.", "A label such as Te2 counts that element's sites, in the structure's order.", "The values with spin–orbit coupling rest on a further run, with no atom moved and the spins started along c. All the others leave it out.", "Without a U, the gap in r²SCAN+rVV10 of a compound with moments on an open d shell can be several times too narrow."], "caution": "Some of these results are doubtful; see the notes after them.", "structure": {"cell": {"a": 4.728, "b": 19.282, "c": 14.367}, "sites": [["Ba", "4a", 0, 0.1274, 0], ["Ba", "4a", 0, 0.1182, 0.3399], ["La", "4a", 0, 0.183, 0.6766], ["Mn", "4a", 0, 0.4574, 0.075], ["Te", "4a", 0, 0.0162, 0.6619], ["Te", "4a", 0, 0.3159, 0.3294], ["Te", "4a", 0, 0.3225, 0.0161], ["Te", "4a", 0, 0.3432, 0.6712], ["Te", "4a", 0, 0.5111, 0.9054]], "relaxed_in": "r²SCAN+rVV10", "starting_structure": "a calculated one from the Alexandria database"}, "values": {"magnetic_order": "antiferromagnetic", "kind_of_order_is_decided_in_this_method": true, "net_moment_μB_per_formula_unit": 0.0, "site_moments_μB": {"Mn": [4.16, -4.16], "Te2": [0.17, -0.17], "Te5": [0.15, -0.15]}, "with_spin_orbit": {"sizes_of_spin_moments_μB": {"Mn": 4.16, "Te": {"from": 0.0, "to": 0.16}}}, "without_it_on_the_same_k_points": {"sizes_of_spin_moments_μB": {"Mn": 4.16, "Te": {"from": 0.0, "to": 0.17}}}, "list_of_orders": [{"order": "parallel spins", "energy_meV_per_magnetic_atom": 0}, {"order": "the ground state's order (spins opposed in all of the Mn–Mn pairs at 4.69 Å, all at 7.40 Å and half at 10.07 Å)", "energy_meV_per_magnetic_atom": 4.2}, {"order": "spins opposed in none of the Mn–Mn pairs at 4.69 Å, none at 7.40 Å and all at 10.07 Å", "energy_meV_per_magnetic_atom": 8.7}, {"order": "spins opposed in all of the Mn–Mn pairs at 4.69 Å, half at 7.40 Å and half at 10.07 Å", "energy_meV_per_magnetic_atom": 11.8}]}, "ground_state": {"method": "r²SCAN+rVV10", "program": "dft", "energy_above_hull_meV_per_atom": 73}, "notes_on_the_results": {"notes": ["By their coarse meshes of k-points, the list's energies can be several meV off.", "Spins are opposed in all of the Mn–Mn pairs at 4.73 Å. The spins form alternating (112) layers, 3.9 Å apart.", "This is the lowest state found from ten collinear starts. The list's distances and energies, per Mn, are from rougher runs with fewer k-points, on the structure relaxed from parallel spins. With the two compared states relaxed and with the full k-points, this state lies 12.1 meV per Mn below parallel spins. The list leaves out further states, from +16.3 up. In the list, the states at 0 and +8.7 are metals.", "This order ends lower than in the list, after a relaxation that strains the crystal by up to 1.6% and shifts atoms by up to 0.14 Å.", "The ground state's band edges weren't searched for again with spin–orbit coupling, so its gap with that may be too wide."]}}